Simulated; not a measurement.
{"formula": "BaBiO3", "space_group": "C2/m", "property": "Seebeck coefficient against doping and temperature", "of": {"carriers": "holes"}, "method": {"name": "Boltzmann equation at a constant relaxation time, on r²SCAN's bands with spin–orbit coupling", "program": "The DFT code and BoltzTraP2 26.3.1", "known_error": "In our tests on 18 doped crystals with gaps under 1 eV in r²SCAN, it missed 76 measured coefficients by 24 μV/K in the median, and nine in ten by under 100."}, "notes": ["BoltzTraP2 interpolated the bands from 640 k-points that symmetry leaves distinct, and misses further points near the edges by about 1 meV.", "The undoped values hang on the gap, and the coefficient above all on the assumption that electrons and holes have the same relaxation time.", "Each mass is that of one parabolic band with as many holes and the same conductivity or Seebeck coefficient. Those are of the holes alone, and count the undoped crystal's own among them.", "The values without an axis are for grains of all orientations side by side. In so low a symmetry the axes are the conductivity's principal ones, which are found anew at each doping and temperature.", "While one sign of carrier conducts, the coefficient depends on how the relaxation time changes with energy, and not on its length. The second set of values has scattering in proportion to the density of states, which in doped crystals missed measurements by more, nearly always falling short, and sometimes had the wrong sign.", "The highest power factor is sought among the dopings of 10¹⁷ to 10²¹ per cm³ that give the coefficient the carriers' own sign, and leave the Fermi level within 0.5 eV of the gap.", "Doping only moves the Fermi level in the static crystal's bands, which is crude at 10²¹ per cm³. Phonon drag and polarons are left out, and whether the crystal can be so doped or so heated isn't calculated."], "caution": "Some of these results are doubtful; see the notes after them.", "values": {"net_doping_per_cm3": [1e+18, 1e+19, 1e+20, 1e+21], "seebeck_coefficient_microvolt_per_K": {"300 K": [384, 433, 240, 66], "600 K": [-50, 100, 287, 108], "900 K": [-54, -22, 204, 134]}, "seebeck_coefficient_with_scattering_by_density_of_states_microvolt_per_K": {"300 K": [-325, 327, 219, 63], "600 K": [-206, -210, 137, 112], "900 K": [-151, -153, -78, 132]}, "seebeck_coefficient_by_axis_microvolt_per_K": {"best conducting": {"300 K": [375, 428, 232, 55], "600 K": [-61, 84, 274, 98], "900 K": [-60, -31, 188, 125]}, "second": {"300 K": [482, 426, 233, 55], "600 K": [43, 193, 281, 97], "900 K": [-3, 34, 228, 123]}, "third": {"300 K": [96, 505, 319, 108], "600 K": [-143, -14, 335, 144], "900 K": [-104, -76, 190, 162]}}, "conductivity_over_relaxation_time_1e18_per_ohm_m_s": {"300 K": [0.061, 0.44, 4.3, 42], "600 K": [1.2, 1.2, 4.3, 41], "900 K": [4.3, 4.2, 5.5, 40]}, "conductivity_over_relaxation_time_by_axis_1e18_per_ohm_m_s": {"best conducting": {"300 K": [0.083, 0.6, 5.9, 50], "600 K": [1.6, 1.5, 5.4, 47], "900 K": [5.4, 5.2, 6.6, 45]}, "second": {"300 K": [0.076, 0.6, 5.9, 50], "600 K": [1.1, 1.2, 5.4, 47], "900 K": [4.0, 4.0, 6.2, 44]}, "third": {"300 K": [0.023, 0.11, 1.2, 26], "600 K": [0.92, 0.76, 2.1, 28], "900 K": [3.5, 3.3, 3.6, 30]}}, "undoped_seebeck_coefficient_microvolt_per_K": {"300 K": -118, "600 K": -66, "900 K": -58}, "undoped_seebeck_coefficient_with_scattering_by_density_of_states_microvolt_per_K": {"300 K": -365, "600 K": -205, "900 K": -151}, "undoped_seebeck_coefficient_by_axis_microvolt_per_K": {"best conducting": {"300 K": -140, "600 K": -76, "900 K": -63}, "second": {"300 K": 61, "600 K": 24, "900 K": -6}, "third": {"300 K": -310, "600 K": -154, "900 K": -107}}, "undoped_conductivity_over_relaxation_time_1e18_per_ohm_m_s": {"300 K": 0.053, "600 K": 1.2, "900 K": 4.3}, "undoped_conductivity_over_relaxation_time_by_axis_1e18_per_ohm_m_s": {"best conducting": {"300 K": 0.076, "600 K": 1.6, "900 K": 5.4}, "second": {"300 K": 0.048, "600 K": 1.1, "900 K": 4.0}, "third": {"300 K": 0.036, "600 K": 0.95, "900 K": 3.6}}, "undoped_carriers_of_each_sign_per_cm3": {"300 K": 3.4e+17, "600 K": 8.5e+18, "900 K": 3.2e+19}, "fermi_level_below_the_valence_band_top_eV": {"300 K": [-0.12, -0.07, 0.0, 0.13], "600 K": [-0.19, -0.16, -0.06, 0.12], "900 K": [-0.22, -0.21, -0.12, 0.1]}, "conductivity_mass_in_electron_masses": {"300 K": [0.65, 0.65, 0.65, 0.67], "600 K": [0.67, 0.67, 0.67, 0.69], "900 K": [0.69, 0.69, 0.69, 0.71]}, "seebeck_mass_in_electron_masses": {"300 K": [3.0, 3.0, 2.9, 2.2], "600 K": [2.4, 2.4, 2.4, 2.0], "900 K": [2.1, 2.1, 2.1, 1.7]}, "highest_power_factor_over_relaxation_time_1e10_W_per_m_K2_s": {"300 K": 29, "600 K": 56, "900 K": 75}, "doping_at_that_power_factor_per_cm3": {"300 K": 3e+20, "600 K": 5e+20, "900 K": 7e+20}, "seebeck_coefficient_at_that_power_factor_microvolt_per_K": {"300 K": 164, "600 K": 168, "900 K": 165}, "gap_of_these_bands_eV": 0.22}, "structure": {"cell": {"a": 10.641, "b": 6.15, "c": 6.207, "beta": 125.33}, "sites": [["Ba", "4i", 0.2489, 0, 0.7425], ["Bi", "2a", 0, 0, 0], ["Bi", "2d", 0, 0.5, 0.5], ["O", "4i", 0.2606, 0, 0.1886], ["O", "8j", 0.0396, 0.2577, 0.3011]], "relaxed_in": "r²SCAN", "starting_structure": "a measured one from the Crystallography Open Database"}, "ground_state": {"method": "r²SCAN", "program": "dft", "energy_above_hull_meV_per_atom": 0, "magnetic_order": "none"}, "notes_on_the_results": {"notes": ["The undoped crystal's own electrons and holes change the coefficient by 10 μV/K or more up to 10¹⁸ per cm³ at 300 K, up to 10²⁰ at 600 K and up to 10²⁰ at 900 K, and the second set's often at heavier doping and lower temperature too. Those values, of which some even have their sign reversed, hang on the gap, and on giving electrons and holes the same relaxation time. r²SCAN usually makes a gap too narrow. HSE06 gives these bands a gap of 0.59 eV.", "The bands have a gap of 0.22 eV, against a gap of 0.29 eV without spin–orbit coupling.", "Within 0.3 eV of their top, the valence bands have maxima at a point near k = (0.01, 0.49, −0.5) (2 valleys). Here k is in the reciprocal axes of the conventional cell. Valleys with a barrier of under 15 meV between them count as one.", "The remaining notes are on the crystal's structure and ground state.", "In r²SCAN, a gap as narrow as this crystal's is often half the real one, or less."]}, "run_times": {"this_property": ["r²SCAN+SOC single point with band energies, 4 runs (10 atoms, 5×5×5 k-mesh): from 24 s (bands at 58 k-points) to 3.3 min (bands at 259 k-points) on 16 vCPUs, summing to 7.0 min.", "BoltzTraP2, band interpolation and Boltzmann transport (10 atoms, 2 bands, 640 irreducible k-points): 23 s on 4 vCPUs (Intel Xeon).", "BoltzTraP2, band interpolation and search for valleys (10 atoms, 2 bands, 640 irreducible k-points): 22 s on 4 vCPUs (Intel Xeon).", "Together these used 1.9 vCPU-hours."]}}